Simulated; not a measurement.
{"what": "The passage of one In atom through monolayer 1H-WSe₂ with two Se vacancies, one in each face and as close as they can be.", "series": ["Metals through monolayer 1H-WSe₂ with two Se vacancies, one in each face and as close as they can be (the metal changes)", "In through openings in monolayer 1H-WSe₂ (the opening changes)", "In through sheets with two chalcogen vacancies, one in each face and as close as they can be (the sheet changes)"], "method": "Plane-wave PAW DFT in our DFT code, with a smooth cutoff about 450 eV, Gaussian smearing of 0.01 eV, a dipole correction and a search for lower electronic states at each minimum and top. Structures, and every value that names no other method, are from r²SCAN+rVV10 on Γ alone, at its own lattice constant. The values of HSE06+rVV10, rev-vdW-DF2, RPBE are single points at those structures, and not their own minima or saddles. HSE06's rVV10 has our DFT code's own fitted damping. RPBE has no dispersion. Each value under energies includes the change that r²SCAN+rVV10 gave on a Γ-centred 3×3 k-mesh. The periodic cell is neutral, with one guest, and the sheet free-standing, with no substrate, metal film or field. Energies are static, with no zero-point or thermal terms, and with collinear spin and no spin–orbit coupling.", "search": "The learned potential PET-MAD-S 1.6 proposed the structures: it dropped the atom on up to ten spots of each face (or of one, where they're alike) and put it at 16 random places in the sheet, all within 2.5 Å of the defect's middle, and relaxed 5 ways through, of which 1 had its minima relaxed in DFT. The minima and tops given here were then relaxed in r²SCAN+rVV10, with every atom free and the cell fixed, the tops by a climbing elastic band. The atom was also dropped into the widest channel in r²SCAN+rVV10 itself. The path is the lowest over all those hops, which may be joined through copies by symmetry. Hops that looked far lower than the highest weren't climbed. No path was tried on which the atom stays behind in place of one of the sheet's, so a lower route may exist.", "lab_check": "The barriers are unchecked, as we found no measured one for a metal's passage through a known opening. Against related measurements, mostly on supported sheets or bulk crystals, r²SCAN+rVV10 missed two of our marks. Taking a top under the free atom's energy plus 0.3 eV as passable, it gave 4 of 5 reported outcomes (3 of them inferred with DFT's help), but not the only one that was blocked, Au at bilayer silica. For K on graphene it gave a binding 46% (0.46 eV) stronger, and a height just over 7% lower, than those on graphite, against marks of 25% and 7%. It met our marks on 6 bond lengths in graphene's holes (1.2% off on average; 4 are EXAFS fits of N-doped carbon powders) and on adatoms' sites and magnetism (5 of 6 right, but not Co's site).", "known_errors": "The search can miss a lower path or minimum. A second one, with other random starts and twice the effort, moved 5 of 58 random cases' barriers by over 0.1 eV: one down by 0.4 eV (53%), and four up by 8 to 14%. Another learned potential led DFT to a barrier over 0.1 eV lower in 2 of 27 (by 4 to 5%), and to such a deeper minimum in 1 of 28 (by 7% of its binding). Cells about twice as large moved 10 barriers by 0.05 eV on average (1.5% of their mean, but 45% of the smallest), and their binding energies by up to 7%, though the cases that depend most on the k-mesh weren't among them. In 4 cases VASP, on the same structures, differed by up to 0.02 eV in the barrier (at most 8%) and up to 0.13 eV in the binding energy (29% of that one).", "definitions": "A minimum counts if the guest has pulled none of the sheet's atoms from its place and lies within 3.3 Å of the defect's axis, or else only where no other was found. A landing is the lowest such one that an atom dropped from that side relaxed into, which can lie within the sheet, or at which the proposed paths stopped at over 2.2 Å from the middle on that side, if the way from there has the same top. A barrier is the path's top over that landing, so it leaves out the energy to get away again afterwards. The binding energy is the free atom's and the empty sheet's, less that of the deepest minimum that counts, which needn't lie on the path. A height is over the sheet's middle plane, as that lies about the atom. The solid metal is tetragonal In.", "doubts": ["Some of these results are doubtful; see the notes after them."], "empty_sheet": {"cell": "W27Se52", "unstrained_lattice_constant_A": 3.299, "faces_are_alike": true, "widest_straight_channel_radius_to_the_nuclei_A": 1.79, "cell_moment_muB": {"r²SCAN+rVV10": 0.0, "HSE06+rVV10": 0.0, "rev-vdW-DF2": 0.0, "RPBE": 0.0}, "highest_filled_and_lowest_empty_level_from_the_upper_vacuum_eV": {"r²SCAN+rVV10": [-5.39, -4.09], "HSE06+rVV10": [-5.62, -3.93]}, "about": "This is the lowest form that was found from starts near the plain cut. One whose atoms have hopped to other sites could be lower.", "largest_move_as_the_opening_relaxed_A": 0.29}, "free_atom_moment_muB": {"r²SCAN+rVV10": 1.0, "HSE06+rVV10": 1.0, "rev-vdW-DF2": 1.0, "RPBE": 1.0}, "energies": {"barrier_from_above_eV": {"r²SCAN+rVV10": 3.19, "HSE06+rVV10": 3.05, "rev-vdW-DF2": 3.26, "RPBE": 3.46}, "binding_energy_eV": {"r²SCAN+rVV10": 2.22, "HSE06+rVV10": 2.4, "rev-vdW-DF2": 2.07, "RPBE": 1.4}, "top_over_the_free_atom_eV": {"r²SCAN+rVV10": 0.97, "HSE06+rVV10": 0.65, "rev-vdW-DF2": 1.19, "RPBE": 2.07}, "deepest_minimum_over_the_solid_metal_eV": {"r²SCAN+rVV10": 0.42}, "top_over_the_solid_metal_eV": {"r²SCAN+rVV10": 3.61}, "deepest_minimum_over_an_adatom_on_the_perfect_sheet_eV": {"r²SCAN+rVV10": -1.31, "HSE06+rVV10": -1.48, "rev-vdW-DF2": -1.15, "RPBE": -1.01}, "top_over_an_adatom_on_the_perfect_sheet_eV": {"r²SCAN+rVV10": 1.88, "HSE06+rVV10": 1.57, "rev-vdW-DF2": 2.12, "RPBE": 2.46}}, "agreement": {"barrier_from_above": "The 4 functionals span 0.41 eV (13% of r²SCAN+rVV10's value), and agree on the sign.", "binding_energy": "The 4 functionals span 1.00 eV (45% of r²SCAN+rVV10's value), and agree on the sign.", "top_over_the_free_atom": "The 4 functionals span 1.42 eV (146% of r²SCAN+rVV10's value), and agree on the sign."}, "rates": {"about": "log₁₀ of the passages a second of an atom at the upper landing, by Arrhenius's law with an assumed, and not calculated, attempt frequency of 10¹³ per second. It leaves out getting away on the far side, and the atom's leaving by easier ways.", "at_100_C": {"r²SCAN+rVV10": -30.1, "HSE06+rVV10": -28.2, "rev-vdW-DF2": -31.0, "RPBE": -33.7, "spread_in_decades": 5.5}, "at_400_C": {"r²SCAN+rVV10": -10.9, "HSE06+rVV10": -9.8, "rev-vdW-DF2": -11.4, "RPBE": -12.9, "spread_in_decades": 3.1}}, "landing_from_above": {"height_A": 2.91, "nearest_neighbours_A": {"W": [3.29, 3.36, 3.38]}, "guest_hirshfeld_moment_muB": 0.02, "guest_bader_charge_e": 0.48, "largest_move_of_a_sheet_atom_A": 0.11, "cell_moment_muB": {"r²SCAN+rVV10": 1.0, "HSE06+rVV10": 1.0, "rev-vdW-DF2": 1.0, "RPBE": 1.0}, "highest_filled_and_lowest_empty_level_from_the_upper_vacuum_eV": {"r²SCAN+rVV10": [-4.6, -4.18], "HSE06+rVV10": [-4.85, -4.03]}}, "top_of_the_path": {"height_A": -1.69, "nearest_neighbours_A": {"W": [2.68, 2.78, 2.78]}, "guest_hirshfeld_moment_muB": 0.01, "guest_bader_charge_e": 0.34, "sheet_bonds_opened": ["W–W from 2.80 to 4.20 Å", "W–W from 2.80 to 4.20 Å"], "largest_move_of_a_sheet_atom_A": 1.25, "cell_moment_muB": {"r²SCAN+rVV10": 1.0, "HSE06+rVV10": 1.0, "rev-vdW-DF2": 1.0, "RPBE": 1.0}, "highest_filled_and_lowest_empty_level_from_the_upper_vacuum_eV": {"r²SCAN+rVV10": [-4.7, -4.47], "HSE06+rVV10": [-4.96, -4.34]}, "energy_of_bending_the_sheet_alone_eV": 4.04}, "path": {"about": "From above to below, in r²SCAN+rVV10, without the finer mesh. Energies count from the landing from above, and the images' include the smearing's entropy.", "steps": [{"minimum_eV": 0.0, "height_A": 2.91, "nearest_neighbours_A": {"W": [3.29, 3.36, 3.38]}}, {"hop": "climbed", "top_eV": 3.16, "images_height_A": [2.91, 2.61, 2.2, 1.91, 1.69, 1.33, 0.95, 0.49, -0.01], "images_eV": [0.0, 0.31, 1.12, 2.02, 3.16, 3.09, 2.99, 2.83, 2.8], "images_cell_moment_muB": [1.0, 1.0, 1.0, 1.0, 1.0, 1.0, 1.0, 1.0, 1.0]}, {"minimum_eV": 2.8, "height_A": -0.01, "nearest_neighbours_A": {"W": [2.57, 2.58, 2.66]}}, {"hop": "climbed", "top_eV": 3.16, "images_height_A": [-0.01, -0.63, -1.22, -1.69, -1.87, -2.19, -2.61, -2.91], "images_eV": [2.8, 2.86, 3.08, 3.16, 2.12, 1.18, 0.33, 0.0], "images_cell_moment_muB": [1.0, 1.0, 1.0, 1.0, 1.0, 1.0, 1.0, 1.0]}, {"minimum_eV": 0.0, "height_A": -2.91, "nearest_neighbours_A": {"W": [3.29, 3.36, 3.38]}}], "crosses_this_far_from_the_axis_A": 0.9}, "structures": {"about": "Cartesian positions in Å, from r²SCAN+rVV10, of the guest and of 24 of the sheet's atoms about its way.", "cell": [[14.846, 8.572, 0.0], [-14.846, 8.572, 0.0], [0.0, 0.0, 17.0]], "empty": ["W 3.25 -1.87 0.00", "W 1.40 0.81 0.00", "Se 3.16 0.02 1.65", "Se 3.16 0.02 -1.65", "W 4.89 0.95 0.00", "W -1.40 0.81 0.00", "W -3.27 3.76 0.00", "Se -1.59 2.73 1.65", "Se -1.59 2.73 -1.65", "W 0.00 3.75 0.00", "Se 1.59 2.73 1.65", "Se 1.59 2.73 -1.65", "W 3.27 3.76 0.00", "W -1.62 -4.71 0.00", "W -3.25 -1.87 0.00", "Se -1.56 -2.74 1.65", "Se -1.56 -2.74 -1.65", "W 1.62 -4.71 0.00", "W 0.00 -1.62 0.00", "Se 1.56 -2.74 1.65", "Se 1.56 -2.74 -1.65", "W -4.89 0.95 0.00", "Se -3.16 0.02 1.65", "Se -3.16 0.02 -1.65"], "landing_from_above": ["In -0.02 0.00 2.92", "W 3.24 -1.87 0.00", "W 1.42 0.91 0.00", "Se 3.17 0.03 1.65", "Se 3.16 0.03 -1.65", "W 4.90 0.96 0.00", "W -1.37 0.77 0.02", "W -3.26 3.75 0.00", "Se -1.58 2.73 1.66", "Se -1.57 2.72 -1.64", "W 0.02 3.77 0.01", "Se 1.62 2.78 1.67", "Se 1.62 2.78 -1.67", "W 3.29 3.78 0.00", "W -1.63 -4.74 0.00", "W -3.26 -1.91 0.01", "Se -1.61 -2.80 1.67", "Se -1.60 -2.78 -1.67", "W 1.61 -4.72 0.00", "W -0.10 -1.66 0.00", "Se 1.55 -2.75 1.64", "Se 1.55 -2.74 -1.64", "W -4.88 0.95 0.00", "Se -3.17 -0.01 1.66", "Se -3.15 0.00 -1.64"], "top_of_the_path": ["In 0.44 0.25 -1.80", "W 3.31 -1.90 -0.07", "W 2.43 1.40 -0.41", "Se 3.29 0.01 1.54", "Se 3.62 -0.20 -1.91", "W 5.10 0.78 -0.04", "W -1.68 0.63 -0.06", "W -3.25 3.72 0.01", "Se -1.53 2.62 1.57", "Se -1.62 2.70 -1.68", "W 0.01 3.81 -0.07", "Se 1.66 2.84 1.54", "Se 1.64 3.23 -1.91", "W 3.22 4.03 -0.04", "W -1.70 -4.75 0.02", "W -3.37 -1.95 -0.02", "Se -1.71 -2.81 1.69", "Se -1.75 -2.89 -1.71", "W 1.59 -4.68 0.01", "W -0.30 -1.77 -0.06", "Se 1.50 -2.64 1.57", "Se 1.53 -2.75 -1.68", "W -4.97 0.90 0.02", "Se -3.29 -0.07 1.68", "Se -3.38 -0.07 -1.71"]}, "notes_on_the_results": {"doubts": ["The program couldn't confirm that the top is a first-order saddle."]}, "run_times": ["relaxation with r²SCAN+rVV10 in our DFT code (3 atoms): 8 s on 8 vCPUs (AMD EPYC).", "starting structures, relaxed by the learned potential PET-MAD-S 1.6 (79 atoms): 44 s on 4 vCPUs (AMD EPYC).", "r²SCAN+rVV10 relaxations in our DFT code, with searches for lower electronic states, 18 runs (79 to 80 atoms): 139 to 410 s each on 16 vCPUs (AMD EPYC, Intel Xeon).", "a search for resting places and paths, by the learned potential PET-MAD-S 1.6 (80 atoms): 1,218 s on 8 vCPUs (AMD EPYC).", "r²SCAN+rVV10 climbing elastic band in our DFT code, with a search for lower electronic states at its top, 2 runs (80 atoms): 3,551 to 3,592 s each on 16 vCPUs (AMD EPYC).", "single points in our DFT code, with searches for lower electronic states, by r²SCAN+rVV10, rev-vdW-DF2, RPBE, 4 runs (1 to 80 atoms): 237 to 1,685 s each on 16 vCPUs (AMD EPYC).", "HSE06+rVV10 single point in our DFT code, started from r²SCAN+rVV10's, with searches for lower electronic states, 3 runs (79 to 80 atoms): 45 to 63 s each on one H200.", "single points in our DFT code, with searches for lower electronic states, by r²SCAN+rVV10 (79 atoms): 656 s on 16 vCPUs (AMD EPYC).", "HSE06+rVV10 single point in our DFT code, started from r²SCAN+rVV10's, with searches for lower electronic states (1 atoms): 30 s on one H100.", "r²SCAN+rVV10 relaxation of the solid metal in our DFT code (1 atoms): 17 s on 8 vCPUs (AMD EPYC)."]}